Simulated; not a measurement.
{"formula": "Sb2Te2O7", "space_group": "C2/m", "property": "dielectric response", "method": {"name": "r²SCAN perturbation theory for the field, and r²SCAN+rVV10 finite displacements for the vibrations, at 0 K", "program": "dft", "known_error": "In our tests against measurements, in r²SCAN, electronic permittivities of main-group and closed-shell compounds were typically 4% too high (65 crystals)."}, "notes": ["The indices and the reflectance, at normal incidence, hold well below the gap and above the vibrations, and the polarisability is by Clausius and Mossotti's relation. A single permittivity is a mean over directions, and the single index and the reflectance follow from the mean electronic permittivity. The principal indices are listed lowest first, and the birefringence is their spread.", "Tensors have x along a and y in the plane of a and b, and a Born tensor is that of the atom at its site's listed position, with a row for each direction of the field. An element's sites are numbered in the structure's order.", "The listed frequencies are harmonic, at Γ and transverse, with each degenerate set given once, and a negative one is imaginary. Stability away from Γ wasn't calculated.", "The values leave out spin–orbit coupling.", "The remaining notes are on the crystal's structure and ground state.", "The gap in r²SCAN+rVV10 is typically 20 to 30% too narrow, by our tests."], "caution": "Some of these results are doubtful; see the notes after them.", "structure": {"cell": {"a": 8.134, "b": 7.549, "c": 5.798, "beta": 100.29}, "sites": [["Sb", "4g", 0, 0.2847, 0], ["Te", "4i", 0.2443, 0, 0.5604], ["O", "2c", 0, 0, 0.5], ["O", "4i", 0.4768, 0, 0.2106], ["O", "8j", 0.2476, 0.1914, 0.7713]], "relaxed_in": "r²SCAN+rVV10", "starting_structure": "a calculated one from the Alexandria database"}, "values": {"static_permittivity": null, "electronic_permittivity": 4.8, "ionic_permittivity": null, "refractive_index": 2.19, "principal_refractive_indices": [2.025, 2.128, 2.405], "birefringence": 0.381, "reflectance_below_the_gap": 0.139, "electronic_polarisability_Å3_per_formula_unit": 23.4, "static_permittivity_tensor": null, "electronic_permittivity_tensor": [[5.3, 0, 0.76], [0, 4.53, 0], [0.76, 0, 4.58]], "born_charges_e": [{"site": "Sb", "mean": 3.88, "tensor": [[4.62, 0, 1.25], [0, 3.39, 0], [0.8, 0, 3.63]]}, {"site": "Te", "mean": 4.34, "tensor": [[4.72, 0, 1.38], [0, 4.16, 0], [1.48, 0, 4.15]]}, {"site": "O1", "mean": -2.73, "tensor": [[-5.53, 0, -0.76], [0, -1.01, 0], [-2.57, 0, -1.64]]}, {"site": "O2", "mean": -2.27, "tensor": [[-1.96, 0, -0.68], [0, -2.62, 0], [-0.23, 0, -2.22]]}, {"site": "O3", "mean": -2.3, "tensor": [[-2.31, -0.28, -0.79], [0.4, -2.21, -1.08], [-0.38, -0.63, -2.37]]}], "infrared_active_frequencies_cm-1": [-19, 60, 116, 125, 135, 164, 182, 302, 352, 367, 432, 554, 614, 626, 744], "permittivity_that_each_adds": null, "other_optical_frequencies_cm-1": [-19, 84, 97, 132, 186, 191, 227, 274, 297, 317, 414, 467, 560, 634, 715], "highest_polar_longitudinal_frequency_cm-1": 784}, "ground_state": {"method": "r²SCAN+rVV10", "program": "dft", "energy_above_hull_meV_per_atom": 124, "magnetic_order": "none"}, "notes_on_the_results": {"notes": ["The static permittivity is too unsure to count as a result. A polar vibration, at 19i cm⁻¹, is too near zero to tell whether the crystal would distort, since for such a vibration a real frequency under 20 cm⁻¹ can't be told from an imaginary one. From the electrons and the real vibrations alone, the static permittivity would be 8.49 along b, and from 7.27 to 78.8 in the plane of a and c, with a mean of 31.5. That leaves out a polar vibration that came out imaginary or at zero, so a real crystal's value may be far higher for a field along that vibration's dipole.", "The lowest optical vibration's kinetic energy is 57% O and 33% Sb, and the highest one's 96% O.", "By site, the lowest vibration's kinetic energy is 57% O3 and 33% Sb.", "The structure's symmetry forbids piezoelectricity."]}, "run_times": {"this_property": ["r²SCAN+rVV10 finite-difference Γ-point phonons with their ground state (11 atoms, 96 k-points): 31 s on 16 vCPUs (AMD EPYC).", "r²SCAN DFPT permittivity and Born charges with their ground state (11 atoms, 96 k-points, further k-points of its own for the field's response): 25 s on 16 vCPUs (Intel Xeon).", "Together these used 15 vCPU-minutes."]}}